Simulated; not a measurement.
{"formula": "SrNiF6", "space_group": "R-3m", "property": "point defect", "of": {"defect": "O on F's site"}, "method": {"name": "HSE06 supercell at one k-point, with the atoms held where r²SCAN left them after a search in PBEsol, and corrected for its size", "program": "VASP 6.6.1, with our DFT code for the band gap and the permittivities, and pydefect 0.10.1 for the correction"}, "notes": ["Charges from +1 to −1 were calculated, in a supercell of 72 atoms whose images lie 9.7 Å apart. There, at one mean-value k-point, away from Γ, VASP relaxed nine defect structures with PBEsol, and then, with r²SCAN, the best at each charge that the defect held. A relaxation stops, often at its first step in the second functional, once it is predicted to gain under 4 meV more in the first or 8 meV in the second, and that gain is counted. One that runs out of steps may have up to 50 meV left. The size correction (after Kumagai and Oba) uses a static permittivity of 7.5 to 10.2 by axis.", "Only the nearest neighbours are listed, so longer bonds may be left out. The host's Ni may turn high-spin beside a defect, which wasn't sought, so lower states may have been missed.", "In such a compound of Ni, HSE06's gap may be too wide as well as too narrow, and the levels' depths err with it.", "The remaining notes are on the crystal's structure and ground state.", "The gap of a halide in r²SCAN is typically 25 to 35% too narrow, by our tests."], "caution": "Some of these results are doubtful; see the notes after them.", "values": {"host_band_gap_eV": 3.94, "stable_charges": [1, 0], "transition_levels": [{"charges": "+1/0", "above_valence_band_eV": 1.19, "below_conduction_band_eV": 2.75}]}, "structure": {"cell": {"a": 7.106, "c": 6.625}, "sites": [["Sr", "3a", 0, 0, 0], ["Ni", "3b", 0, 0, 0.5], ["F", "18h", 0.115, 0.885, 0.6614]], "relaxed_in": "r²SCAN", "starting_structure": "a measured one from the Crystallography Open Database"}, "ground_state": {"method": "r²SCAN", "program": "our DFT code", "energy_above_hull_meV_per_atom": 0, "magnetic_order": "none"}, "notes_on_the_results": {"notes": ["VASP then ran HSE06 on three of the defect's structures and on the perfect cell, with the atoms held. Those are the states that were stable in r²SCAN or might become so, and the hybrid hasn't tested any other charge. The valence-band top is the perfect cell's highest level, moved by r²SCAN's step from its k-point to the true top, and the gap of 3.9 eV is HSE06's by our DFT code.", "As the Fermi level rises through the gap, the defect's charge goes from +1 to 0. (+1/0) lies 1.19 eV above the valence-band top and 2.75 eV below the conduction-band bottom. No negative state was found to be stable in the gap (though the crossing (0/−1) lies only 0.46 eV inside the conduction band).", "Counting from the valence-band top, the study from r²SCAN's energies, in the same gap, has (+1/0) at 1.11 eV; (0/−1) at 3.85 eV.", "At a charge of 0, with one unpaired electron and 78% of the atoms' spin on one O, it has 1 Ni at 1.77 Å and 1 Sr at 2.74 Å, where F had 1 Ni at 1.77 Å and 1 Sr at 2.65 Å. At a charge of +1, it has 1 F at 1.46 Å and 1 Ni at 1.86 Å, where F had 1 Ni at 1.77 Å and 1 Sr at 2.65 Å (of which 1 Sr is now 2.90 Å away), and lies 0.4 Å off the site, and one F atom has moved 0.8 Å towards the defect's site.", "At a charge of −1, HSE06 leaves a force of 0.7 eV/Å, net of any in the perfect cell, on an atom of a localised state that misses being stable by 0.46 eV, so that state might gain up to some tenths of an eV by relaxing.", "Not every starting structure settled in the search for a distortion that traps a hole at a charge of −1, so a lower state at a charge of 0 may have been missed.", "The remaining notes are on the crystal's structure and ground state.", "An estimate puts this formula's other structure higher. It rests on a stored DFT result in our DFT code's r²SCAN."], "on_the_method": {"known_error": "Only two deep acceptors' levels were checked, which were 0.06 and 0.13 eV deeper than measured."}}, "run_times": {"this_property": ["Our DFT code, r²SCAN single point (8 atoms, 100 k-points): 7 s on 4 vCPUs (AMD EPYC).", "Our DFT code, HSE06 single point with band energies (8 atoms, 5×5×5 k-mesh, bands at 3 k-points): 30 s on 16 vCPUs (AMD EPYC).", "Our DFT code, r²SCAN single point with band energies (8 atoms, 176 k-points, bands at 4 k-points): 6 s on 4 vCPUs (AMD EPYC).", "Our DFT code, r²SCAN DFPT Γ-point phonons, permittivity and Born charges with their ground state (8 atoms, 160 k-points, further k-points of its own for the field's response): 22 s on 16 vCPUs (AMD EPYC).", "pydefect, finite-size charge corrections, 10 runs: 2 to 3 s each on 4 vCPUs (AMD EPYC), summing to 28 s.", "Its runs, timed or not, include those on the perfect crystal, and the semilocal search for the defect's structures."]}}